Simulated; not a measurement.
{"formula": "Mg2HfIn3", "space_group": "Cmmm", "property": "plasma frequency and Fermi velocity", "method": {"name": "r²SCAN", "program": "The DFT code and BoltzTraP2 26.3.1", "known_error": "In our tests on 28 metals, its plasma frequencies missed the measured ones by 13% in the median and were mostly too high, most of all in the magnets Fe and FeSn, at 1.7 and 2.6 times the measured."}, "notes": ["BoltzTraP2 interpolated the bands from 264 irreducible k-points. The sums over the Fermi surface are at 300 K, without spin–orbit coupling. The plasma frequency is Drude's, unscreened. All electrons are taken to have one mean free path λ, which isn't calculated. Correlations that make electrons heavier are left out."], "structure": {"cell": {"a": 4.427, "b": 13.495, "c": 4.315}, "sites": [["Mg", "4i", 0, 0.333, 0], ["Hf", "2a", 0, 0, 0], ["In", "2c", 0.5, 0, 0.5], ["In", "4j", 0, 0.1662, 0.5]], "relaxed_in": "r²SCAN", "starting_structure": "a calculated one from the Alexandria database"}, "values": {"plasma_frequency_eV": 4.34, "rms_fermi_velocity_1e5_m_per_s": 7.13, "resistivity_times_mean_free_path_1e-16_ohm_m2": 20.0, "lowest_plasma_frequency_eV": 3.86, "highest_plasma_frequency_eV": 5.01, "resistivity_times_mean_free_path_along_best_axis_1e-16_ohm_m2": 15.9, "resistivity_times_mean_free_path_along_worst_axis_1e-16_ohm_m2": 23.2}, "ground_state": {"method": "r²SCAN", "program": "dft", "energy_above_hull_meV_per_atom": 8, "magnetic_order": "none"}, "notes_on_the_results": {"notes": ["The plasma frequency is 5.01 eV along a, 4.05 along b and 3.86 along c, with a root mean square of 4.34. On their own k-mesh, these sums have 0.30 states per eV and atom at the Fermi level.", "The resistivity times λ is 15.9 × 10⁻¹⁶ Ω m² along a, 22.8 along c and 23.2 along b, with a harmonic mean of 20.0."]}, "run_times": {"this_property": ["r²SCAN single point with band energies (6 atoms, 324 k-points, bands at 116 k-points): 19 s on 4 vCPUs (AMD EPYC).", "r²SCAN single point with band energies, 2 runs (6 atoms, 324 k-points): 7 s (bands at 264 k-points) and 9 s (bands at 320 k-points) on 16 vCPUs (AMD EPYC).", "BoltzTraP2, band interpolation and Boltzmann transport, 2 runs (6 atoms, 4 bands): 6 s (116 irreducible k-points) and 10 s (264 irreducible k-points) on 4 vCPUs (AMD EPYC).", "Together these used 6.6 vCPU-minutes."]}}